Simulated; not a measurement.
{"formula": "CaAg2SiTe4", "space_group": "I-42m", "property": "Seebeck coefficient against doping and temperature", "of": {"carriers": "holes"}, "method": {"name": "Boltzmann equation at a constant relaxation time, on HSE06's bands with spin–orbit coupling, as our own script fitted them to its levels and r²SCAN's", "program": "The DFT code and BoltzTraP2 26.3.1", "known_error": "In our only tests with gaps over 1 eV in r²SCAN, on three oxides and TiCoSb, whose gaps reach 2.2 eV, it fell short of all 14 measured coefficients, typically by a third."}, "notes": ["BoltzTraP2 interpolated the bands from 132 k-points that symmetry leaves distinct, and misses further points near the edges by about 1 meV.", "Each mass is that of one parabolic band with as many holes and the same conductivity or Seebeck coefficient.", "The values without an axis are for grains of all orientations side by side.", "While one sign of carrier conducts, the coefficient depends on how the relaxation time changes with energy, and not on its length. The second set of values has scattering in proportion to the density of states, which in doped crystals missed measurements by more, nearly always falling short, and sometimes had the wrong sign.", "Doping only moves the Fermi level in the static crystal's bands, which is crude at 10²¹ per cm³. Phonon drag and polarons are left out, and whether the crystal can be so doped or so heated isn't calculated.", "The remaining notes are on the crystal's structure and ground state.", "r²SCAN+rVV10 puts Cu's and Ag's filled d levels too high, so such a compound's gap is typically 0.6 to 1.1 eV too narrow, and can close."], "caution": "Some of these results are doubtful; see the notes after them.", "values": {"net_doping_per_cm3": [1e+18, 1e+19, 1e+20, 1e+21], "seebeck_coefficient_microvolt_per_K": {"300 K": [460, 276, 133, 49], "600 K": [602, 406, 226, 90], "900 K": [675, 478, 286, 121]}, "seebeck_coefficient_with_scattering_by_density_of_states_microvolt_per_K": {"300 K": [331, 151, 56, -10], "600 K": [475, 282, 119, 8], "900 K": [560, 364, 179, 35]}, "seebeck_coefficient_by_axis_microvolt_per_K": {"a": {"300 K": [477, 292, 142, 52], "600 K": [615, 419, 235, 95], "900 K": [685, 488, 295, 127]}, "c": {"300 K": [438, 256, 119, 43], "600 K": [581, 385, 208, 79], "900 K": [656, 459, 269, 108]}}, "conductivity_over_relaxation_time_1e18_per_ohm_m_s": {"300 K": [0.058, 0.56, 4.8, 34], "600 K": [0.045, 0.44, 4.1, 29], "900 K": [0.034, 0.34, 3.3, 24]}, "conductivity_over_relaxation_time_by_axis_1e18_per_ohm_m_s": {"a": {"300 K": [0.047, 0.47, 4.5, 35], "600 K": [0.041, 0.41, 4.0, 30], "900 K": [0.034, 0.33, 3.2, 25]}, "c": {"300 K": [0.078, 0.73, 5.5, 31], "600 K": [0.051, 0.5, 4.4, 27], "900 K": [0.036, 0.35, 3.3, 22]}}, "undoped_seebeck_coefficient_microvolt_per_K": {"900 K": 147}, "undoped_seebeck_coefficient_with_scattering_by_density_of_states_microvolt_per_K": {"900 K": -267}, "undoped_seebeck_coefficient_by_axis_microvolt_per_K": {"a": {"900 K": 126}, "c": {"900 K": 189}}, "undoped_conductivity_over_relaxation_time_1e18_per_ohm_m_s": {"900 K": 4.8e-05}, "undoped_conductivity_over_relaxation_time_by_axis_1e18_per_ohm_m_s": {"a": {"900 K": 4.8e-05}, "c": {"900 K": 4.9e-05}}, "undoped_carriers_of_each_sign_per_cm3": {"900 K": 770000000000000.0}, "fermi_level_below_the_valence_band_top_eV": {"300 K": [-0.06, 0.0, 0.09, 0.27], "600 K": [-0.21, -0.09, 0.05, 0.24], "900 K": [-0.39, -0.21, -0.03, 0.2]}, "conductivity_mass_in_electron_masses": {"300 K": [0.49, 0.51, 0.58, 0.84], "600 K": [0.63, 0.64, 0.68, 0.97], "900 K": [0.82, 0.83, 0.86, 1.2]}, "seebeck_mass_in_electron_masses": {"300 K": [0.77, 0.84, 1.1, 1.6], "600 K": [1.2, 1.2, 1.3, 1.6], "900 K": [1.4, 1.4, 1.4, 1.5]}, "highest_power_factor_over_relaxation_time_1e10_W_per_m_K2_s": {"300 K": 9.4, "600 K": 27, "900 K": 39}, "doping_at_that_power_factor_per_cm3": {"300 K": 3e+20, "600 K": 4e+20, "900 K": 5e+20}, "seebeck_coefficient_at_that_power_factor_microvolt_per_K": {"300 K": 83, "600 K": 133, "900 K": 164}, "with_a_coefficient_of_at_least_100_microvolt_per_K": {"highest_power_factor_over_relaxation_time_1e10_W_per_m_K2_s": {"300 K": 9.2}, "doping_at_that_power_factor_per_cm3": {"300 K": 2e+20}, "seebeck_coefficient_at_that_power_factor_microvolt_per_K": {"300 K": 101}}, "gap_of_these_bands_eV": 1.87}, "structure": {"cell": {"a": 6.788, "c": 11.22}, "sites": [["Ag", "4d", 0, 0.5, 0.25], ["Ca", "2a", 0, 0, 0], ["Si", "2b", 0, 0, 0.5], ["Te", "8i", 0.2137, 0.2137, 0.3707]], "relaxed_in": "r²SCAN+rVV10", "starting_structure": "a calculated one from the Alexandria database"}, "ground_state": {"method": "r²SCAN+rVV10", "program": "dft", "energy_above_hull_meV_per_atom": 83, "magnetic_order": "none"}, "notes_on_the_results": {"notes": ["The bands are r²SCAN's, corrected by a fit to HSE06's own levels at 35 k-points. Near the edges the fit misses a point that is left out of it by about 3 meV, on average.", "The bands have a gap of 1.87 eV, against a gap of 1.47 eV in r²SCAN with spin–orbit coupling.", "Within 0.3 eV of their top, the valence bands have maxima at Γ (one valley), at the zone-boundary point k = (0.5, 0.5, 0) (2 valleys, 0.04 eV lower) and at Γ (one valley, 0.14 eV lower). Here k is in the reciprocal axes of the conventional cell. Valleys with a barrier of under 15 meV between them count as one.", "The undoped values hang on the gap, and the coefficient above all on the assumption that electrons and holes have the same relaxation time. At 900 K the two sets disagree even in its sign, so the bands alone don't settle it. At 900 K they hold only for a perfect crystal, since a real one's defects can outnumber so few carriers. At 900 K the coefficient can be tens of μV/K off, since the sums count no state over 18 kT from the Fermi level. At 300 and 600 K the gap is too wide for the sums to give them.", "The highest power factor is sought among the dopings of 10¹⁷ to 10²¹ per cm³ that give the coefficient the carriers' own sign, and leave the Fermi level within 0.5 eV of the gap. At 300 K its coefficient is under 100 μV/K in size, so the carriers' own conduction of heat would leave a poor thermoelectric."]}, "run_times": {"this_property": ["r²SCAN single point, 2 runs (8 atoms): 11 s (32 k-points) and 14 s (144 k-points) on 4 vCPUs (AMD EPYC).", "r²SCAN single point with band energies, 2 runs (8 atoms, 32 k-points): 10 s (bands at 20 k-points) and 26 s (bands at 42 k-points) on 4 vCPUs (AMD EPYC).", "r²SCAN+SOC single point with band energies, 3 runs (8 atoms, 32 k-points): from 16 s (bands at 22 k-points) to 67 s (bands at 104 k-points) on 16 vCPUs (Intel Xeon), summing to 2.0 min.", "r²SCAN+SOC single point with band energies, 3 runs (8 atoms, 32 k-points): from 34 s (bands at 3 k-points) to 40 s (bands at 5 k-points) on 4 vCPUs (Intel Xeon), summing to 1.8 min.", "Gaussian-process model of a hybrid's correction to the bands, 3 runs: 1 to 2 s each on 4 vCPUs (AMD EPYC), summing to 4 s.", "HSE06+SOC single point with band energies, 2 runs (8 atoms, 16 k-points, light settings): 92 s (bands at 12 k-points) and 3.7 min (bands at 18 k-points) on 16 vCPUs.", "BoltzTraP2, band interpolation and Boltzmann transport (8 atoms, 14 bands, 132 irreducible k-points): 9 s on 4 vCPUs (AMD EPYC).", "BoltzTraP2, band interpolation and search for valleys (8 atoms, 14 bands, 132 irreducible k-points): 7 s on 4 vCPUs (AMD EPYC).", "Together these used 2.1 vCPU-hours."]}}